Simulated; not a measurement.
{"formula": "CuGaS2", "space_group": "I-42d", "property": "the thermal expansion, the Grüneisen parameter, and the volume and bulk modulus when warm", "method": {"name": "quasi-harmonic phonons, starting from the crystal as relaxed in r²SCAN", "program": "The DFT code; the learned potential PET-OMAD; the learned potential PET-MAD; the learned potential PET-OMat", "settings": {"functional": "r2SCAN", "axes": false}, "run_in": "r²SCAN", "by_quantity": ["bulk modulus: r²SCAN, Reuss's bound at 300 K", "Grüneisen parameter: r²SCAN, quasi-harmonic to first order, at 300 K", "heat capacity: r²SCAN, quasi-harmonic to first order, at constant pressure, with the electrons' part, if any, at 300 K", "linear thermal expansion: r²SCAN, quasi-harmonic to first order, at 300 K; a mean over directions", "mean linear thermal expansion: r²SCAN, quasi-harmonic to first order; a mean over directions"], "in_general": "Phonons at a few wavevectors are calculated with the crystal pulled and pushed, after relaxing it in the chosen functional. Grüneisen's relation gives the expansion, at the volume of 0 K. Further anharmonicity and magnetic disorder are left out. For 50 simple crystals at 300 K, PBEsol and r²SCAN were typically 5–10% off measurement, and one time in ten a quarter off (Adachi, 2009; Corruccini and Gniewek, 1961; others). The DFT code gives the forces and stresses. Our own scripts take the compliance and the phonons by finite differences, and sum over the modes. Learned potentials, on structures that they relaxed, usually guide the choice of wavevectors and swelling.", "caveats": ["Learned potentials only chose its wavevectors and screened its stability.", "This first-order formula was chosen here over the full quasi-harmonic one because it matched measured expansions better, and this crystal may have been among those compared."]}, "caution": "Some of these results are doubtful; see the notes after them.", "structure": {"cell": {"a": 5.319, "c": 10.513}, "sites": [["Cu", "4a", 0, 0, 0], ["Ga", "4b", 0, 0, 0.5], ["S", "8d", 0.2501, 0.25, 0.125]], "relaxed_in": "r²SCAN", "starting_structure": "a measured one from the Crystallography Open Database"}, "values": {"mean_linear_thermal_expansion_at_300_K_by_r²SCAN_in_10⁻⁶/K": 9.2, "mean_linear_thermal_expansion_from_300_to_1000_K_by_r²SCAN_in_10⁻⁶/K": 10.2, "mean_Grüneisen_parameter_at_300_K_by_r²SCAN": 1.17, "thermal_pressure_coefficient_at_300_K_by_r²SCAN_in_MPa/K": 2.32, "Reuss_bulk_modulus_at_300_K_by_r²SCAN_in_GPa": "82.1 (and 85.9 at 0 K without vibrations)", "heat_capacity_at_constant_pressure_at_300_K_by_r²SCAN_in_J/(K·mol_of_atoms)": 22.6, "volume_at_300_K_with_vibrations_by_r²SCAN_in_Å³_per_atom": "18.79 (and 18.59 without them)", "mean_linear_thermal_expansion_at_300_K_in_the_full_quasi-harmonic_approximation_by_r²SCAN_in_10⁻⁶/K": 9.6, "share_of_the_positive_part_of_the_expansion_at_300_K_that_modes_with_a_negative_Grüneisen_parameter_cancel_by_r²SCAN_in_%": 2}, "notes_on_the_results": {"notes": ["Thermal expansion, quasi-harmonic to first order, in the DFT code with r²SCAN. The phonons are frozen waves at 2 special wavevectors, in supercells of up to 16 atoms, with the crystal pulled and pushed by up to 0.8%. The wavevectors were chosen by the learned potentials PET-OMAD and PET-MAD, which give 8.3 and 8.2 × 10⁻⁶/K for the mean coefficient, on structures that the potentials relaxed and DFT didn't. In our tests such a set typically missed a denser one's mean coefficient by 1%, and one time in ten by 4%.", "At 300 K the mean linear coefficient is 9.2 × 10⁻⁶/K. The mean coefficient is 4.1 at 100 K, 7.9 at 200 K, 9.8 at 400 K, 10.1 at 500 K, 10.3 at 700 K, 10.5 at 1000 K and 10.5 at 1300 K, and averages 10.2 from 300 to 1000 K. The modes and the stiffness are kept as at 0 K, so a real crystal's coefficient usually rises further when hot.", "At 300 K the coefficient is the mean Grüneisen parameter, 1.17, times the heat capacity, 1.99 J/(K cm³), over three times the bulk modulus, 83.8 GPa by Reuss's bound, all at the volume that zero-point motion gives at 0 K. The first two multiply to the thermal pressure coefficient, by which the pressure rises at fixed volume: 2.32 MPa/K. The full quasi-harmonic approximation, which lets the crystal soften as it swells and here, as a simplification, takes each frequency as a straight line in the strain, gives 9.6 × 10⁻⁶/K, and in insulators tends to overshoot.", "The lowest third of the modes, at 90 cm⁻¹ on average and with 55% of their kinetic energy on Cu, have a Grüneisen parameter of 0.37, and add 1.1 × 10⁻⁶/K to the mean coefficient. For the middle third (215 cm⁻¹, 52% on S) those are 1.79 and 4.8, and for the highest (344 cm⁻¹, 82% on S) 1.43 and 3.4. In our test, a finer set of wavevectors typically moved such a parameter by under 0.1, but by up to 0.4, and a frequency by up to 6%. Modes with a negative Grüneisen parameter cancel 2% of what the rest adds.", "Zero-point motion changes the static crystal's volume by +0.59%, and warming to 300 K by a further +0.49%, which makes 18.79 Å³ per atom. That takes the bulk modulus from the static crystal's 85.9 GPa to 82.1. The heat capacity at 300 K is 22.4 J/(K·mol of atoms) at constant volume, and 22.6 at constant pressure.", "The calculated modes' frequencies follow, in cm⁻¹ at the volume of 0 K, with each one's Grüneisen parameter under an even pressure in brackets. At the zone-boundary point q = (0, 0, 1), which stands for 50.0% of the zone: 2 × 74 (0.09), 2 × 82 (0.35), 2 × 93 (0.65), 2 × 96 (−0.50), 2 × 147 (1.01), 2 × 176 (2.02), 2 × 263 (2.35), 2 × 275 (2.03), 2 × 333 (1.47), 2 × 335 (1.41), 2 × 345 (1.51), 2 × 369 (1.26). At q = (1/2, 0, 1/2), which stands for 50.0% of the zone: 73 (−0.12), 74 (0.40), 85 (0.72), 89 (0.36), 92 (1.04), 103 (0.46), 114 (0.89), 115 (1.04), 138 (1.66), 156 (1.19), 171 (1.62), 178 (1.19), 256 (2.31), 270 (2.16), 277 (2.08), 278 (1.87), 302 (1.67), 322 (1.46), 338 (1.51), 340 (1.42), 358 (1.33), 360 (1.50), 363 (1.36), 365 (1.38). Here q is in the reciprocal axes of the conventional cell.", "In DFT the crystal is stable at the wavevectors that were calculated, near the volume that zero-point motion gives it, and hasn't been tested elsewhere. It is stable throughout the zone in the learned potentials PET-OMAD, PET-MAD and PET-OMat, on structures that the potentials relaxed and DFT didn't. Left out are defects, melting and other changes of phase, and any anharmonicity beyond the modes' shift with strain."], "on_the_method": {"caveats": ["The wavevectors were chosen by the learned potentials PET-OMAD and PET-MAD, which give 8.3 and 8.2 × 10⁻⁶/K for the mean coefficient, on structures that the potentials relaxed and DFT didn't. In our tests such a set typically missed a denser one's mean coefficient by 1%, and one time in ten by 4%.", "For the middle third (215 cm⁻¹, 52% on S) those are 1.79 and 4.8, and for the highest (344 cm⁻¹, 82% on S) 1.43 and 3.4. In our test, a finer set of wavevectors typically moved such a parameter by under 0.1, but by up to 0.4, and a frequency by up to 6%."]}}, "run_times": {"this_calculation": ["The learned potential PET-OMAD, relaxation, and quasi-harmonic phonons in supercells (8-atom unit cell): 81 s on 4 vCPUs (AMD EPYC).", "The learned potential PET-MAD, relaxation, and quasi-harmonic phonons in supercells (8-atom unit cell): 1.9 min on 4 vCPUs (AMD EPYC).", "The learned potential PET-OMat, relaxation, and quasi-harmonic phonons in supercells (8-atom unit cell): 80 s on 4 vCPUs (AMD EPYC).", "r²SCAN single point, 10 runs (8 atoms, 147 k-points): 9 to 34 s each on 4 vCPUs, summing to 3.3 min.", "r²SCAN single point, 32 runs (16 atoms): from 13 s (80 k-points) to 53 s (72 k-points) on 16 vCPUs, summing to 13 min.", "Together these used 3.9 vCPU-hours."]}}